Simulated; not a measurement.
{"formula": "Mn2Sb", "space_group": "P4/nmm", "property": "relaxed structure and ground state", "method": {"name": "r²SCAN", "program": "dft", "spin_orbit_shift_from": {"band gap": "r²SCAN+SOC", "formation energy": "r²SCAN+SOC"}, "in_general": "The crystal is relaxed with density functional theory in a plane-wave PAW code, using r²SCAN, a meta-GGA functional, with spin. DFT starts from a learned potential's guess (PET-MAD or PET-OMat) where that lies near the starting structure, and from the starting structure too where the guess goes far. A few collinear magnetic orders are tried wherever a moment survives, and the relaxation keeps the starting symmetry unless such an order lowers it. All this is at 0 K, for perfectly ordered crystals, without zero-point energy, spin–orbit coupling, a Hubbard U or long-range dispersion forces.", "caveats": ["In our tests r²SCAN made most magnetic metals' net moments too large, a few by over half. A weak moment can be several times too large, and even a large one may not be real."]}, "notes": ["In our tests r²SCAN made most magnetic metals' net moments too large, a few by over half. A weak moment can be several times too large, and even a large one may not be real."], "structure": {"origin_choice": 2, "cell": {"a": 4.169, "c": 6.505}, "sites": [["Mn", "2a", 0.75, 0.25, 0], ["Mn", "2c", 0.25, 0.25, 0.2885], ["Sb", "2c", 0.25, 0.25, 0.7204]], "relaxed_in": "r²SCAN", "starting_structure": "a measured one from the Crystallography Open Database", "before_relaxation": {"space_group": "P4/nmm", "origin_choice": 2, "cell": {"a": 4.078, "c": 6.557}, "sites": [["Mn", "2a", 0.75, 0.25, 0], ["Mn", "2c", 0.25, 0.25, 0.2897], ["Sb", "2c", 0.25, 0.25, 0.7207]]}}, "values": {"volume_Å3_per_atom": 18.84, "density_g_per_cm3": 6.8, "formation_energy_eV_per_atom": -0.17, "cohesive_energy_eV_per_atom": 3.17, "band_gap_eV": 0.0, "formation_energy_with_spin_orbit_eV_per_atom": -0.168, "band_gap_with_spin_orbit_eV": 0.0, "magnetic_order": "ferrimagnetic", "net_spin_moment_μB_per_formula_unit": 0.88, "largest_atomic_spin_moment_μB": 4.24}, "measured": ["Measured at an unlisted temperature: a = 4.078 Å and c = 6.557 Å (Zeitschrift für Kristallographie 171, 23, 1985; COD 9008320). The relaxed volume is 3.7% larger. In the measured cell, the relaxed fractional coordinates put every atom within 0.01 Å of its measured place."], "notes_on_the_results": {"notes": ["Relaxed Mn₂Sb: space group P4/nmm, 6 atoms in the primitive cell, 18.84 Å³ per atom, 6.80 g/cm³", "Neighbours: Mn1 has 4 Sb at 2.77 Å and 8 Mn (4 at 2.80 and 4 at 2.95 Å) [cuboctahedron]. Mn2 has 4 Mn at 2.80 Å and 5 Sb (1 at 2.81 and 4 at 2.95 Å). Sb has 9 Mn (4 at 2.77, 1 at 2.81 and 4 at 2.95 Å).", "Formation energy: −0.170 eV per atom, from antiferromagnetic δ-Mn (space group Im-3m, lower in r²SCAN than its usual form) and rhombohedral Sb (space group R-3m).", "Magnetism: undecided, since the lowest states are too close to rank with confidence. One has opposed spins and no net moment, and the results here are for another, which is ferrimagnetic, with a net moment of 0.88 μB per formula unit (μ₀M = 0.181 T). Spins are opposed in all of the Mn1–Mn2 pairs at 2.80 Å and in none of the Mn1–Mn1 pairs at 2.95 Å. The moments within atomic spheres, whose radii are about 0.4 of each atom's shortest bond and so grow with it, are Mn1 −3.54, Mn2 4.24, Sb 0.04 μB.", "This is the lowest state found from 20 collinear starts. On one structure close to the final one, rougher runs with fewer k-points give the states these energies in meV per Mn, by the share of pairs that are opposed: this order (all of Mn1–Mn2 at 2.80 Å and none of Mn2–Mn2 at 4.03 Å), −115; all of Mn1–Mn2 at 2.80 Å and all of Mn2–Mn2 at 4.03 Å, −110; none of Mn1–Mn2 at 2.80 Å and all of Mn2–Mn2 at 4.03 Å, −5.9; parallel, 0. With each relaxed and with the full k-points, this state lies 70 meV per Mn below parallel spins. The list leaves out further states, from +3.1 up.", "Band gap (r²SCAN): none, so it is a metal. The density of states at the Fermi level, averaged over about 0.1 eV, is 0.53 per eV per atom. Its spin polarisation is 52%, in favour of the majority spin.", "In r²SCAN it is a metal with spin–orbit coupling and without it. The coupling raises the density of states at the Fermi level by 0.01 per eV per atom, to 0.54.", "Spin moments in μB with the coupling (and without it, on the same k-mesh), started from the ground state's own along c: Mn 3.54 to 4.24 (3.54 to 4.24), net 0.88 (0.88) per formula unit. Orbital moments aren't counted.", "In r²SCAN the coupling raises the formation energy by 0.002 eV per atom, to −0.168."]}, "run_times": {"this_calculation": ["r²SCAN single point, 20 runs (spin-polarised): from 6 s (6 atoms, 294 k-points, light settings) to 18 s (6 atoms, 720 k-points) on 4 vCPUs (AMD EPYC), summing to 3.1 min.", "r²SCAN single point, 6 runs (12 atoms, spin-polarised): from 7 s (392 k-points) to 13 s (144 k-points, light settings) on 16 vCPUs (AMD EPYC), summing to 61 s.", "r²SCAN relaxation, 5 runs (spin-polarised): from 7 s (6 atoms, 384 k-points, 7 steps) to 43 s (12 atoms, 168 k-points, 8 steps) on 16 vCPUs, summing to 78 s.", "r²SCAN single point with band energies (6 atoms, 784 k-points, bands at 186 k-points, spin-polarised): 17 s on 16 vCPUs (Intel Xeon).", "r²SCAN single point with density of states (6 atoms, 245 k-points, 1,960-point k-mesh for the density of states, spin-polarised): 5 s on 16 vCPUs (Intel Xeon).", "r²SCAN+SOC single point with density of states (6 atoms, 245 k-points, 1,960-point k-mesh for the density of states): 54 s on 16 vCPUs (Intel Xeon).", "Together these used 70 vCPU-minutes."]}}